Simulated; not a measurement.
{"formula": "SiS2", "space_group": "P2_1/c", "property": "surface energy and band edges", "of": {"face": "(1 0 0)", "termination": "2 S, with Si at 0.32 Å beneath it as cut"}, "method": {"name": "r²SCAN on a slab, with HSE06 for the band edges that are marked so", "program": "dft", "known_error": "In our tests on ten faces, ionisation energies were on average 0.4 eV off in HSE06 and 0.8 in r²SCAN, and up to 1.1 and 1.7 too low (MgO), and seven faces' affinities 0.3 and 0.4 eV off on average, and up to 0.9 and 1.2; the surface energy is untested."}, "notes": ["The band edges are the crystal's own, and leave out the face's states in the gap.", "The cut breaks 3.5 Si–S (2.14 Å) bonds per nm², for the two new faces together.", "The slab is bare and stoichiometric. A learned potential (PET-OMat) chose its cut and starting positions, from which r²SCAN relaxed it, with its middle held. A reconstruction may have been missed.", "The remaining notes are on the crystal's structure and ground state.", "The gap in r²SCAN is typically 20 to 30% too narrow, by our tests."], "caution": "The crystal's structure or ground state is in some doubt; see the notes after the results.", "values": {"surface_energy_J_per_m2": 0.46, "ionisation_energy_eV": 7.25, "electron_affinity_eV": 4.07, "ionisation_energy_hse06_eV": 7.71, "electron_affinity_hse06_eV": 3.86, "gap_at_face_eV": 2.75, "filled_surface_states_above_valence_top_eV": 0.43, "tensile_surface_stress_averaged_over_directions_N_per_m": 0.0, "outer_atoms_move_out_from_slab_middle_A": {"S": {"least": -0.05, "greatest": 0.52}}}, "structure": {"cell": {"a": 7.39, "b": 7.52, "c": 15.081, "beta": 101.89}, "sites": [["Si", "4e", 0.0591, 0.1406, 0.3365], ["Si", "4e", 0.1966, 0.1294, 0.6645], ["Si", "4e", 0.3653, 0.1295, 0.0009], ["S", "4e", 0.0863, 0.611, 0.9036], ["S", "4e", 0.0894, 0.1276, 0.921], ["S", "4e", 0.2242, 0.6228, 0.2308], ["S", "4e", 0.2554, 0.1409, 0.2495], ["S", "4e", 0.4054, 0.1372, 0.5843], ["S", "4e", 0.4143, 0.6184, 0.5713]], "relaxed_in": "r²SCAN", "starting_structure": "a calculated one from the Materials Project", "slab": {"atoms": 108, "thickness_A": 21.7, "surface_cell": {"a": 7.52, "b": 15.08, "gamma": 90.0}}}, "ground_state": {"method": "r²SCAN", "program": "dft", "energy_above_hull_meV_per_atom": 18, "magnetic_order": "none"}, "notes_on_the_results": {"notes": ["Another cut of this face gives 0.46 J/m².", "The remaining notes are on the crystal's structure and ground state.", "The crystal lies 18 meV per atom above another structure of this formula, one built by analogy with a form of GeS₂, in space group P2_1/c too, whose strongest bonds, judged by their lengths, form layers.", "Another structure of this formula, a measured one (COD 1010272) in space group Ibam, whose strongest bonds, judged by their lengths, form chains, lies 16 meV per atom below the crystal."]}, "run_times": {"this_property": ["The learned potential PET-OMat, first guess at the structure, which DFT may not use (36 atoms): 10 s on 4 vCPUs (AMD EPYC).", "The learned potential PET-OMat, screening and relaxations of candidate slabs, 4 runs: from 2.9 min (at most 128 atoms, 1 face) to 13 min (at most 128 atoms, 14 faces) on 16 vCPUs (AMD EPYC), summing to 23 min.", "r²SCAN relaxation in a fixed cell, 8 runs (cell with vacuum): from 43 s (72 atoms, 6 k-points, 7 steps) to 1.8 min (108 atoms, 6 k-points, 5 steps) on 16 vCPUs (AMD EPYC), summing to 10 min.", "r²SCAN single point, 15 runs: from 10 s (36 atoms, 24 k-points) to 75 s (180 atoms, 4 k-points, cell with vacuum) on 16 vCPUs, summing to 8.0 min.", "r²SCAN single point with band energies, 4 runs (bands at 14 k-points, cell with vacuum): from 87 s (108 atoms, 6 k-points) to 5.0 min (180 atoms, 4 k-points) on 16 vCPUs (AMD EPYC), summing to 12 min.", "r²SCAN single point with band energies, 2 runs (36 atoms, bands at 1 k-point): 16 s (9 k-points) and 21 s (12 k-points) on 4 vCPUs (AMD EPYC).", "HSE06 single point with band energies (36 atoms, 9 k-points, bands at 1 k-point): 24 s on 32 vCPUs (AMD EPYC).", "HSE06 single point, 3 runs (2 k-points, cell with vacuum): from 14 min (72 atoms) to 88 min (108 atoms) on 32 vCPUs, summing to 1.9 h.", "HSE06 single point (72 atoms, 2 k-points, cell with vacuum): 49 min on 16 vCPUs (AMD EPYC).", "Together these used 89 vCPU-hours.", "These runs were for 4 cuts of its faces together."]}}